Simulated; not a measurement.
{"formula": "La21Mn8C12Bi7", "space_group": "Fm-3m", "property": "optical response and colour of a metal", "method": {"name": "r²SCAN", "program": "dft", "known_error": "In our tests on 21 metals, its reflectance near 633 nm missed the measured one by 4 percentage points in the median, but by 19 to 28 in copper, TiN and AuAl₂, and in an earlier test by 38 in VN."}, "notes": ["The spectrum is that of independent particles, without local fields or spin–orbit coupling. The free electrons' damping isn't calculated, but taken as 0.1 eV. The transitions between bands are smeared by 0.1 eV, and their lifetimes, which would smooth peaks and dips, are left out.", "A reflectance is a flat surface's at normal incidence, and the colour is that of its mirror reflection in daylight. They and ε are means over polarisations. The film is free-standing and has that mean ε, and the sunlight is AM1.5G. The sphere is far smaller than the wavelength, and a value for a range is a mean over photon energy.", "The lowest plasmon is taken as the first energy at which ε₁ rises through zero with an ε₂ under 2, or under 5 if that zero is sharp. The strongest peak of energy loss can lie far higher. Over 8 eV ε₁ often grazes zero, so the plasmon can be many eV wide, and another zero could have counted. Its energy hasn't been tested against measurement.", "The remaining notes are on the crystal's structure and ground state.", "r²SCAN can give a metal moments that are too large, or that the real one lacks, and can choose the wrong order."], "caution": "Some of these results are doubtful; see the notes after them.", "structure": {"cell": {"a": 16.755}, "sites": [["La", "4a", 0, 0, 0], ["La", "32f", 0.1383, 0.1383, 0.1383], ["La", "48i", 0.5, 0.1713, 0.1713], ["Mn", "32f", 0.306, 0.306, 0.306], ["C", "48g", 0.1046, 0.25, 0.25], ["Bi", "4b", 0.5, 0.5, 0.5], ["Bi", "24e", 0.2066, 0, 0]], "relaxed_in": "r²SCAN", "starting_structure": "a measured one from the Crystallography Open Database"}, "values": {"unscreened_plasma_energy_of_free_electrons_eV": 0.75, "polarisation_of_plasmon_and_onset": "in the direction in which the crystal conducts best", "lowest_plasmon_eV": 12.5, "interband_onset_eV": null, "reflectance_percent": {"450 nm": 39, "550 nm": 40, "633 nm": 39, "650 nm": 39}, "permittivity_at_633_nm": {"ε1": 6.9, "ε2": 11}, "interband_ε2": {"0.5 eV": 30, "0.75 eV": 23, "1 eV": 17, "1.25 eV": 18, "1.5 eV": 15, "2 eV": 11, "3 eV": 12, "5 eV": 9.3}, "colour_CIELAB": {"L*": 69, "a*": -2, "b*": 0, "C*": 2}, "sunlight_absorbed_by_an_opaque_piece_percent": 57, "daylight_through_a_10_nm_film_percent": 34, "width_of_hyperbolic_range_eV": null, "absorption_of_a_small_sphere_in_water_um2_per_um3": {"400 to 700 nm": 14, "700 to 1350 nm": 6.0}, "mean_interband_ε2_from_800_to_2500_nm": 19}, "ground_state": {"method": "r²SCAN", "program": "dft", "energy_above_hull_meV_per_atom": 0, "magnetic_order": "antiferromagnetic"}, "notes_on_the_results": {"notes": ["The free electrons' plasma energy is 0.75 eV (0.8 at 42° from b, 0.8 at 36° from c and 0.7 at 55° from a). The plasmon is given for light polarised in the direction in which the crystal conducts best. With the transitions between bands, the lowest plasmon lies at 12.50 eV, where that polarisation's ε₁ rises through zero and ε₂, with the free electrons' part, is 0.87.", "For light polarised in the direction in which the crystal conducts best, the ε₂ of the transitions between bands is already over 1 at 0.3 eV, the lowest energy that is looked at, so no onset is given. A clear window, in which it stays under 1 just above the plasmon, is looked for only where the plasmon lies under 5 eV.", "The absorption of a small sphere of it in water has no strong, clear peak between 0.5 and 5 eV, but rises to 54 μm² per μm³ by 5 eV. The sphere's plasmon needs ε₁ near −3.5 and a small ε₂.", "These are the figures of the magnetic order that is given, and can change much with that order. The plasma energy and colour can be far off if the moments are false. Its magnetic order, with its orbitals, has less symmetry than the structure, and so adds to any difference between polarisations. Domains, or warmth, would average that part out. r²SCAN misplaces the f levels of La, so the transitions from or to them are unreliable.", "The order of its spins splits polarisations that the structure makes alike, so its contrast between polarisations and any hyperbolic range may owe something to that order, and aren't given as values.", "The remaining notes are on the crystal's structure and ground state.", "In its magnetic order, a distortion shifts atoms by up to 0.09 Å, which is averaged out in the structure that is given."]}, "run_times": {"this_property": ["r²SCAN single point with independent-particle optics (48 atoms, 108 k-points, 870 bands, k·p interpolation between the k-points, spin-polarised): 9.8 min on 32 vCPUs (AMD EPYC)."]}}